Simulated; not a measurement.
{"formula": "Hf2N2S", "space_group": "Immm", "property": "point defect", "of": {"defect": "interstitial N"}, "method": {"name": "r²SCAN supercell at one k-point, searched from several starting structures in PBEsol, relaxed in VASP, given its energies by single points in our DFT code, corrected for its size, and set against HSE06's band edges", "program": "VASP 6.6.1 for the supercells' structures, with our DFT code for their energies, our DFT code for the band edges and the permittivity, and pydefect 0.10.1 for the correction", "known_error": "This sort of defect wasn't checked systematically, but donors' levels deeper than 0.1 eV were 0.4 eV from measured ones on average, and anion vacancies' 0.6 eV; formation energies were 0.5 eV off for Schottky and Frenkel pairs, nearly all in halides, and a like calculation of neutral oxygen vacancies was 0.8 eV off. All those tests but the oxygen vacancies' had VASP's energies for the supercells, and not our DFT code's. The cells weren't relaxed again in our DFT code, which would usually change the energies only slightly. A capture's relaxation and emission peak are more sensitive to that."}, "notes": ["Charges from +3 to −3 were calculated, in a supercell of 60 atoms whose images lie 10.7 Å apart. There, at one mean-value k-point, away from Γ, VASP relaxed 24 defect structures with PBEsol, and then, with r²SCAN, the best at each charge that the defect held. A relaxation stops, often at its first step in the second functional, once it is predicted to gain under 4 meV more in the first or 8 meV in the second, and that gain is counted. One that runs out of steps may have up to 50 meV left. The size correction (after Kumagai and Oba) uses a static permittivity of 11 to 45 by axis.", "N₂ is taken as no richer than at 1000 K and 1 bar, and all else is at 0 K.", "The remaining notes are on the crystal's structure and ground state.", "A real form can lie above another if it is made at high pressure or temperature. DFT can also misrank two forms, as r²SCAN puts rutile above anatase, and hcp Co above bcc.", "The gap in r²SCAN is typically 20 to 30% too narrow, by our tests."], "caution": "Some of these results are doubtful; see the notes after them.", "values": {"host_band_gap_eV": 3.2, "stable_charges": null, "transition_levels": [{"charges": "+3/+1", "above_valence_band_eV": null, "below_conduction_band_eV": null}, {"charges": "+1/0", "above_valence_band_eV": null, "below_conduction_band_eV": null}, {"charges": "0/-1", "above_valence_band_eV": null, "below_conduction_band_eV": null}, {"charges": "-1/-3", "above_valence_band_eV": 2.8, "below_conduction_band_eV": 0.41}], "formation_energy_with_fermi_level_at_valence_band_top_eV": {"+3": 1.81, "+2": 2.46, "+1": null, "0": null, "-1": 4.58, "-3": 10.17}, "formation_energy_with_fermi_level_in_mid_gap_eV": 2.98, "growth_for_these_energies": {"favours_the_defect": "most", "chemical_potentials_from_elements_at_0_K_eV": {"N": -1.03}, "in_equilibrium_with": ["N₂ gas at 1000 K and 1 bar"]}, "opposite_growth": {"chemical_potentials_from_elements_at_0_K_eV": {"N": -2.55}, "in_equilibrium_with": ["solid HfN from OQMD", "solid HfS from the Materials Project"], "adds_to_formation_energy_eV": 1.52}, "unpaired_electrons": {"+3": 0, "+1": 0, "0": null, "-1": 0, "-3": 0}}, "structure": {"cell": {"a": 3.504, "b": 4.13, "c": 11.454}, "sites": [["Hf", "4i", 0, 0, 0.174], ["N", "4j", 0.5, 0, 0.2786], ["S", "2b", 0, 0.5, 0.5]], "relaxed_in": "r²SCAN", "starting_structure": "a calculated one from the Materials Project"}, "ground_state": {"method": "r²SCAN", "program": "our DFT code", "energy_above_hull_meV_per_atom": 44, "magnetic_order": "none"}, "notes_on_the_results": {"notes": ["Aligned by the mean electrostatic potential, HSE06's valence-band top lies 0.43 eV below r²SCAN's, and its conduction-band bottom 0.27 eV above r²SCAN's, whose gap is 2.51 eV with the supercell's settings. These values leave out spin–orbit coupling, which hardly changes the ground state's gap. Unless it is said below, a deep level stays put while those edges move, so its depth changes by that edge's shift.", "The formation energies and levels are from single points in our DFT code with r²SCAN, at the same k-point, on the structures that VASP relaxed: the perfect cell's and the defect's at charges of +3, +2, +1, 0, −1, −2 and −3. The elements' energies are our DFT code's too, as the chemical potentials are. The structures, the spins, the orbitals that decide which states count and the relaxation that follows a capture are VASP's. So are r²SCAN's own gap and band edges above.", "The level (−1/−3) takes more than one electron at once (negative U), and there the charge −2 lies 1.11 eV higher.", "At a charge of −3, it has 2 Hf at 2.03 Å. At a charge of −1, it has 1 S at 1.70 Å and 2 Hf at 2.07 Å, and one S atom has moved 0.8 Å away from it. At a charge of 0, with one unpaired electron and 77% of the atoms' spin on one N and one S, it has 1 S at 1.62 Å, and one S atom has moved 0.9 Å away from it. At a charge of +3, it has 1 N at 1.15 Å.", "At a charge of +1 it or the atoms near it can rearrange, but the best such structure that was found misses being stable by 0.15 eV where it comes nearest: it has 1 N at 1.29 Å.", "From its element at 0 K, whatever else that would form, it costs 1.03 eV less.", "The search stops at a charge of +3, though the defect has more electrons to lose. So a level may be missing, and the formation energy too high where the Fermi level is low.", "The closed shell at a charge of +1 came out unstable beside a stable open one, from whose structure it wasn't started. So a lower form or spin of it may have been missed, and its energy and levels aren't settled.", "These numbers aren't settled, and are only for information. With the Fermi level at the valence-band top, the formation energy came out at 3.15 eV at a charge of +1.", "With the Fermi level at the valence-band top, the formation energy is 8.49 eV at a charge of −2. By these runs that charge is never stable.", "Each charge's spin was chosen at a k-point that splits degenerate levels, and in PBEsol unless another came close there, so a higher one may be the true one. Only its likeliest places were calculated, so a lower one may have been missed. Only the nearest neighbours are listed, so longer bonds may be left out. HSE06 often makes so wide a gap too narrow, by a few tenths of an eV or, in the widest, by over 2 eV, so levels may lie further from one edge or both than is given, and one just inside the true gap may be missed. The edges' error also passes into the formation energies of charged states, and of those with a shallow or localised carrier.", "At some charges this defect may be lower with a carrier that traps itself beside it, since such a trap wasn't sought at every charge. So the values that this is likeliest to change aren't given, and the others are for the structures that were found.", "The remaining notes are on the crystal's structure and ground state.", "The crystal lies 44 meV per atom above another structure of this formula, one built by analogy with a form of Zr₂N₂S, in space group P6_3/mmc."]}, "run_times": {"this_property": ["Our DFT code, r²SCAN single point (5 atoms, 144 k-points): 6 s on 4 vCPUs (AMD EPYC).", "Our DFT code, HSE06 single point with band energies (5 atoms, 144 k-points, bands at 3 k-points): 44 s on 16 vCPUs (AMD EPYC).", "Our DFT code, r²SCAN single point with band energies (5 atoms, 243 k-points, bands at 4 k-points): 6 s on 4 vCPUs (AMD EPYC).", "Our DFT code, r²SCAN DFPT Γ-point phonons, permittivity and Born charges with their ground state (5 atoms, 200 k-points, further k-points of its own for the field's response): 25 s on 16 vCPUs (AMD EPYC).", "pydefect, finite-size charge corrections, 31 runs: 2 to 3 s each on 4 vCPUs (AMD EPYC), summing to 65 s.", "Our DFT code, r²SCAN single point, 8 runs (1 k-point): from 26 s (61 atoms, charged cell) to 59 s (61 atoms, spin-polarised) on 4 vCPUs (Intel Xeon), summing to 5.2 min.", "Its runs, timed or not, include those on the perfect crystal, and any on an element, but not those behind its hull of competing phases."]}}